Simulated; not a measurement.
{"formula": "IrPtCu2", "space_group": "R-3m", "property": "plasma frequency and Fermi velocity", "method": {"name": "r²SCAN", "program": "The DFT code and BoltzTraP2 26.3.1", "known_error": "In our tests on 28 metals, its plasma frequencies missed the measured ones by 13% in the median and were mostly too high, most of all in the magnets Fe and FeSn, at 1.7 and 2.6 times the measured."}, "notes": ["BoltzTraP2 interpolated the bands from 1064 irreducible k-points. The sums over the Fermi surface are at 300 K, without spin–orbit coupling. The plasma frequency is Drude's, unscreened. All electrons are taken to have one mean free path λ, which isn't calculated. Correlations that make electrons heavier are left out.", "These are the figures of the magnetic order that is given, and can change much with that order."], "caution": "The crystal's structure or ground state is in some doubt; see the notes after the results.", "values": {"plasma_frequency_eV": 6.21, "rms_fermi_velocity_1e5_m_per_s": 4.57, "resistivity_times_mean_free_path_1e-16_ohm_m2": 7.38, "lowest_plasma_frequency_eV": 3.85, "highest_plasma_frequency_eV": 7.1, "resistivity_times_mean_free_path_along_best_axis_1e-16_ohm_m2": 6.23, "resistivity_times_mean_free_path_along_worst_axis_1e-16_ohm_m2": 11.7, "spin_polarisation_of_current_percent": 15}, "structure": {"cell": {"a": 2.692, "c": 25.557}, "sites": [["Ir", "3a", 0, 0, 0], ["Pt", "3b", 0, 0, 0.5], ["Cu", "6c", 0, 0, 0.2509]], "relaxed_in": "r²SCAN", "starting_structure": "a calculated one from the Alexandria database"}, "ground_state": {"method": "r²SCAN", "program": "dft", "energy_above_hull_meV_per_atom": 87, "magnetic_order": "ferromagnetic", "kind_of_order_is_decided_in_this_method": false}, "notes_on_the_results": {"notes": ["The plasma frequency is 7.10 eV in the ab plane and 3.85 along c, with a root mean square of 6.21.", "The resistivity times λ is 6.23 × 10⁻¹⁶ Ω m² in the ab plane and 11.7 along c, with a harmonic mean of 7.38.", "The mean plasma frequency is 4.71 eV for the majority spin and 4.04 eV for the minority spin, which add in squares. In these sums the two spins have 0.33 and 0.61 states per eV and atom, with root-mean-square velocities of 5.85 and 3.69 × 10⁵ m/s. With one relaxation time, the current's spin polarisation is 15%, in favour of the majority spin.", "The remaining notes are on the crystal's structure and ground state.", "The magnetic order is undecided, since the lowest states are too close to rank with confidence. DFT often gives a metal weak moments that the real one lacks, so this one's may not be real.", "The moments vanish in a run with spin–orbit coupling, so the magnetic order that is given may exist only without it."]}, "run_times": {"this_property": ["r²SCAN single point with band energies, 6 runs (4 atoms, 5,400 k-points, spin-polarised): from 13 s (bands at 420 k-points) to 21 s (bands at 532 k-points) on 16 vCPUs (AMD EPYC), summing to 98 s.", "BoltzTraP2, band interpolation and Boltzmann transport, 3 runs (4 atoms): from 21 s (13 bands, 420 irreducible k-points) to 26 s (14 bands, 1,064 irreducible k-points) on 4 vCPUs (AMD EPYC), summing to 72 s.", "Together these used 31 vCPU-minutes."]}}